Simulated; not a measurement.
{"step": "Ti(N(CH3)2)3(Cp)* → Ti(CH3NCH2)(N(CH3)2)2(Cp)* + H*", "abbreviations": {"Cp": "cyclopentadienyl, C5H5"}, "face": "C54-TiSi₂(111)", "about": "Part of a network of reactions for the thermal atomic layer deposition of TiSi2 on itself. The slab was cut from the crystal at rev-vdW-DF2's lattice (a = 4.805, b = 8.267, c = 8.541 Å), and is 6.9 Å thick, with its lowest 42% of atoms held and Si outermost. In rev-vdW-DF2 it had the lowest surface energy of 26 endings of 9 low-index faces that aren't polar, each in its smallest cell, at chemical potentials midway between those of the film's equilibria with its two neighbouring solids. In rev-vdW-DF2's tests of this slab with Cl, CO and an adatom, a finer k-mesh than the energies' moved an energy of adsorption by up to 0.01 eV (1.1%), a wider cell (where the site was the same) by 0.006 eV (0.5%), and more held layers by 0.04 eV (3.5%), where the percentages are of those energies' mean size. The film is taken to be this form of the crystal, though it may grow in another, or be amorphous.", "method": "Plane-wave PAW DFT in our DFT code. rev-vdW-DF2 made the structures and vibrations, from starts that learned potentials proposed, and r²SCAN+rVV10, optB88-vdW and RPBE are single points on those structures. optB88-vdW is close kin to rev-vdW-DF2, so their agreement shows little, and RPBE has no dispersion, so it binds large fragments too weakly. A star marks what is adsorbed. Each fragment is alone in its cell on a clean face, where a film that grows is crowded and rough. Energies are electronic, with no zero-point energy unless they say so. The slab is Ti32Si64, with its lowest 40 atoms held, in a cell of 1.82 nm² by 27.5 Å, with a dipole correction. Its k-mesh is 2×2 shifted for structures and 2×2 shifted for energies, which are extrapolated from a Gaussian smearing of 0.2 eV. Each energy had a search for lower electronic states. rev-vdW-DF2's also tested for a magnet, and the other methods have spin only where it found one. Wavenumbers are with the slab held still, so by the reduced mass the stretch of a bond to one of its atoms is too low, by up to about half where that atom is much the lighter. Reactants and products are each at their lowest found, and apart, from runs that aren't among those timed here. For a metal complex that any cycle doses, a whole silane, H2, O2, O3 and N2O, that is only among the forms in which it lands from the gas. Free molecules and solids were relaxed in rev-vdW-DF2 too, in cells and meshes of their own, and each method has one cutoff for them and the slab. Atoms count as bonded within 1.22 times the sum of their covalent radii plus 0.1 Å, and hollows of different stacking aren't told apart.", "search": "The learned potential PET-MAD began 18 scans and 40 guesses with the bonds half made, and refined the lowest, which it also tried at 24 other places. Another learned potential climbed from 32 copies of the lowest tops. DFT tried 2 of the lowest paths, and a lower one may exist. Moves between sites and conformers are taken to be faster than the step. One calculator jumped between all these structures, which is the likely cause of any warning on its trajectory's energy.", "known_errors": ["Against 15 barriers of small molecules on Ru, Rh, Ir and NiAl, derived from measurements (three are those of functionals that match molecular beams, one of them RPBE), the mean absolute error was 0.41 eV (46% of the mean size) in rev-vdW-DF2, 0.50 (55%) in r²SCAN+rVV10, 0.35 (39%) in optB88-vdW and 0.16 (18%) in RPBE. On average rev-vdW-DF2 put the 7 from the gas 0.56 eV (77%) too low, the 5 splittings on the surface 0.29 eV (31%) too low and the 3 recombinations 0.28 eV (22%) too high. In rev-vdW-DF2, 29 differences between them of over 0.2 eV (0.87 on average) were 58% off, and 86% had the right sign. So rev-vdW-DF2 missed our pass mark (0.2 eV and 25%, with differences under 50% off and 85% right in sign). RPBE met it. Trends between faces are barely tested. No measured case had a halogen, a precursor or a large ligand, or was on Mo or a silicide.", "In all 26 whole reactions that were checked against tabulated enthalpies (of metal halides, carbonyls and RuO₄), all four methods put the way from the gaseous precursor to the film too far uphill, by a mean 1.6 to 1.9 eV a molecule (47% to 57% of the mean size). Their spread doesn't show this error, and how it's shared among the steps is unknown.", "A random 162 steps were searched again on PET-MAD alone, about three times as hard and from another seed. In rev-vdW-DF2 its top was over 0.1 eV lower (about 14% of a typical barrier) in 24, and that much higher in 11. Only 10 of the lower ones were converged saddles that lead to the products, and those were at most 0.5 eV lower.", "As a test of the program alone, VASP made r²SCAN+rVV10 single points on the same structures for 1099 steps of smaller fragments without spin. Its barriers differed from our DFT code's by a mean 0.004 eV (0.6% of their mean size), and by at most 0.03."], "outcome": "The top is a saddle that was converged on DFT's forces, with a negative curvature along its mode. DFT relaxations from its two sides gave the structures before and after it. Those could stop at 0.05 eV/Å, so either may be a shelf and no true minimum.", "top_above_the_reactants_eV": {"rev-vdW-DF2": 1.11, "r²SCAN+rVV10": 1.12, "optB88-vdW": 1.13, "RPBE": 1.3, "range": "0.19 eV, 16% of their mean size (0.02 eV without RPBE)"}, "top_above_the_free_molecule_eV": {"rev-vdW-DF2": -0.13, "r²SCAN+rVV10": -0.24, "optB88-vdW": -0.25, "RPBE": 1.78, "range": "2.03 eV, 338% of their mean size (0.12 eV without RPBE)", "signs": "differ, but only by RPBE's"}, "reaction_energy_eV": {"rev-vdW-DF2": 0.16, "r²SCAN+rVV10": 0.18, "optB88-vdW": 0.17, "RPBE": 0.32, "range": "0.16 eV, 77% of their mean size (0.02 eV without RPBE)", "signs": "agree"}, "rates": {"about": "By transition-state theory, at kT/h over the highest in free energy of the top and the two sides, with no tunnelling, diffusion or count of equivalent paths. Where two fragments meet, a constant is per site, and is to be multiplied by both coverages. The adsorbate's atoms vibrate harmonically on a rigid slab, with imaginary modes and those under 50 cm⁻¹ raised to that, which understates the entropy of what is loosely bound.", "°C": [200, 300, 400], "forward": {"rev-vdW-DF2_zero_point_change_to_the_top_eV": -0.18, "rev-vdW-DF2_prefactor_over_the_top_at_300_°C_per_s": "1.8e+12", "log10_rate_constant_per_s": {"rev-vdW-DF2": [2.3, 4.1, 5.4], "r²SCAN+rVV10": [2.2, 4.0, 5.3], "optB88-vdW": [2.0, 3.9, 5.2], "RPBE": [0.2, 2.4, 3.9], "range": [2.1, 1.7, 1.5], "range_without_RPBE": [0.3, 0.2, 0.2]}}, "backward": {"rev-vdW-DF2_zero_point_change_to_the_top_eV": -0.06, "rev-vdW-DF2_prefactor_over_the_top_at_300_°C_per_s": "1.5e+13", "log10_rate_constant_per_s": {"rev-vdW-DF2": [3.6, 5.4, 6.6], "r²SCAN+rVV10": [3.8, 5.5, 6.7], "optB88-vdW": [3.5, 5.3, 6.5], "RPBE": [3.3, 5.1, 6.4], "range": [0.5, 0.4, 0.3], "range_without_RPBE": [0.3, 0.2, 0.2]}}, "from_the_gas": {"about": "Of an ideal gas that is trapped at every collision, and then either leaves or takes this step, on 15 sites a nm².", "collisions_per_site_and_s_at_10_Pa": [5200.0, 4700.0, 4300.0], "log10_chance_per_collision": {"rev-vdW-DF2": [-6.0, -6.2, -6.4], "r²SCAN+rVV10": [-4.8, -5.3, -5.6], "optB88-vdW": [-4.7, -5.2, -5.5], "RPBE": [-26.3, -23.1, -20.7], "range": [21.6, 17.9, 15.2], "range_without_RPBE": [1.3, 1.0, 0.9]}}}, "in_rev-vdW-DF2": {"apart": {"Ti(N(CH3)2)3(Cp)*": "N to 1 Si", "Ti(CH3NCH2)(N(CH3)2)2(Cp)*": "C to 1 Si; N to 1 Si", "H*": "H to 1 Si and 1 Ti"}, "along_the_path": {"before": {"eV_against_the_top_on_the_structures_mesh": -1.03, "parting_C2–H3_Å": 1.11, "bonded": "N to 1 Si"}, "top": {"eV_against_the_top_on_the_structures_mesh": 0.0, "parting_C2–H3_Å": 1.96, "bonded": "H to 1 Si and 1 Ti; N to 1 Si"}, "after": {"eV_against_the_top_on_the_structures_mesh": -0.02, "parting_C2–H3_Å": 2.34, "bonded": "H to 1 Si and 1 Ti; N to 1 Si"}}, "at_the_top": {"bonds_to_the_slab_Å": {"H3–Si(s)": [1.72], "H3–Ti(s)": [1.92], "N24–Si(s)": [2.02]}, "own_bonds_Å": {"Ti1–N6": 2.02, "C2–N6": 1.33, "N6–C7": 1.48, "Ti1–N15": 1.93, "C11–N15": 1.45, "N15–C16": 1.45, "Ti1–N24": 2.17, "C20–N24": 1.49, "N24–C25": 1.49, "Ti1–C29": 2.36, "Ti1–C31": 2.37, "C29–C31": 1.42, "Ti1–C33": 2.4, "C31–C33": 1.42, "Ti1–C35": 2.4, "C33–C35": 1.41, "Ti1–C37": 2.36, "C29–C37": 1.42, "C35–C37": 1.43}, "bader_charge_e": -0.52, "bader_charges_e": {"Ti1": 1.83, "C2": 0.47, "N6": -1.19, "C7": 0.27, "C11": 0.33, "N15": -1.09, "C16": 0.34, "C20": 0.27, "N24": -1.29, "C25": 0.26, "C29": -0.12, "C31": -0.16, "C33": -0.14, "C35": -0.14, "C37": -0.14}, "work_function_eV": {"clean": 4.68, "with_it": 3.32}, "d_band_centre_of_the_bonded_atoms_when_clean_eV": 1.13, "moment_of_the_cell_μB": 0.27, "largest_move_of_a_slab_atom_Å": 0.26, "wavenumbers_cm-1": "237i 44 52 62 70 77 87 99 112 125 141 151 159 176 191 195 216 227 233 237 247 263 268 278 282 294 326 351 360 381 394 400 490 496 535 553 596 600 615 683 796 806 807 831 834 858 892 900 906 935 939 986 1009 1018 1037 1052 1055 1058 1059 1062 1076 1078 1107 1117 1129 1133 1157 1182 1195 1225 1249 1316 1359 1366 1377 1382 1386 1400 1411 1412 1418 1422 1424 1427 1432 1432 1436 1438 1445 1455 1458 1472 2852 2858 2864 2895 2895 2903 2910 2944 2960 2971 2986 3022 3030 3032 3043 3049 3104 3117 3123 3131 3142 3152", "structure_Å": "Ti1 0.00 0.00 3.54; C2 -1.28 2.60 2.43; H3 -1.17 2.06 0.54; H4 -1.18 3.68 2.29; H5 -2.29 2.19 2.48; N6 -0.25 1.89 2.87; C7 1.04 2.59 2.80; H8 1.43 2.55 1.77; H9 0.92 3.65 3.07; H10 1.78 2.14 3.47; C11 1.63 -0.71 5.84; H12 1.06 -0.96 6.76; H13 1.68 -1.62 5.23; H14 2.66 -0.47 6.15; N15 1.03 0.39 5.12; C16 0.88 1.56 5.97; H17 0.39 2.38 5.44; H18 0.26 1.32 6.87; H19 1.86 1.91 6.34; C20 1.53 -2.42 2.36; H21 0.60 -2.92 2.09; H22 2.33 -2.82 1.72; H23 1.79 -2.67 3.41; N24 1.42 -0.94 2.19; C25 2.78 -0.39 2.46; H26 3.53 -0.88 1.81; H27 2.81 0.69 2.24; H28 3.07 -0.56 3.51; C29 -1.62 -0.82 5.04; H30 -1.45 -0.70 6.11; C31 -1.20 -1.91 4.24; H32 -0.65 -2.78 4.59; C33 -1.61 -1.67 2.91; H34 -1.45 -2.31 2.05; C35 -2.27 -0.41 2.87; H36 -2.68 0.05 1.98; C37 -2.26 0.12 4.19; H38 -2.67 1.08 4.50; Ti(s) -1.60 3.21 -0.93; Si(s) -0.76 0.87 -0.63; Si(s) 1.05 -0.58 0.24"}}, "notes": ["Ti(N(CH3)2)3(Cp)* is taken as it lands from the gas, with no full bond from its Ti to the slab. A form with one may be much lower, and may be the one in which it lands on another face.", "Whatever has over nine atoms other than H is in a wider cell than the rest. Each energy is taken against its own cell's clean slab.", "In RPBE the reactant lies above the free molecule at this structure, so that method's rates here mean little."], "run_times": ["a search for a fragment's poses with the learned potential PET-MAD (134 atoms): 1,696 s on 16 vCPUs (AMD EPYC).", "a search for a step's saddles with the learned potential PET-MAD (134 atoms): 1,994 s on 16 vCPUs (AMD EPYC).", "rev-vdW-DF2 search for a saddle and its ends in our DFT code, with the learned potential PET-MAD choosing the steps, 2 runs (134 atoms): 374 to 2,174 s each on 16 vCPUs (AMD EPYC).", "rev-vdW-DF2 relaxation of a slab in our DFT code (96 atoms): 48 s on 16 vCPUs (AMD EPYC).", "rev-vdW-DF2 single point on a slab in our DFT code, with a search for lower electronic states, 3 runs (96 to 134 atoms): 40 to 238 s each on 16 vCPUs (AMD EPYC).", "r²SCAN+rVV10 single point on a slab in our DFT code, with a search for lower electronic states, 2 runs (96 to 134 atoms): 135 to 281 s each on 16 vCPUs (AMD EPYC).", "optB88-vdW single point on a slab in our DFT code, with a search for lower electronic states, 2 runs (96 to 134 atoms): 49 to 180 s each on 16 vCPUs (AMD EPYC).", "RPBE single point on a slab in our DFT code, with a search for lower electronic states, 2 runs (96 to 134 atoms): 27 to 155 s each on 16 vCPUs (AMD EPYC).", "searches for saddles and their ends with a learned potential, and not DFT (134 atoms): 23 s on one shared H100.", "rev-vdW-DF2 force constants of an adsorbate by finite differences in our DFT code, 7 runs (134 atoms): 1,132 to 1,955 s each on 16 vCPUs (AMD EPYC)."]}